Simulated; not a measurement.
{"formula": "BaMgAuGa2", "space_group": "Imm2", "property": "Bader charges", "method": {"name": "r²SCAN, with Bader's analysis of the density", "program": "our DFT code", "known_error": "In our tests on over 100 crystals, our DFT code's and VASP's mean charges of an element differed by 0.01 e in the median, and by about 0.3 e at most, in perchlorates, where our DFT code's match a calculation with all the electrons."}, "notes": ["Sites are numbered by element in the order of the structure's list, and are given only where an element's atoms differ by 0.05 e or more.", "A Bader charge is not an oxidation state: in a salt it's usually smaller, and in an alloy it also counts how the atoms share the space.", "Our own script averages the atoms' charges, and gives any maximum of the density on a bond between two like atoms of a non-metal or metalloid to those atoms.", "Electrons between the atoms, as in an electride, count as an atom's unless the density has a maximum there.", "The values leave out spin–orbit coupling."], "structure": {"cell": {"a": 4.446, "b": 4.626, "c": 11.5}, "sites": [["Ba", "2a", 0, 0, 0], ["Mg", "2b", 0, 0.5, 0.2519], ["Au", "2a", 0, 0, 0.6177], ["Ga", "2a", 0, 0, 0.3828], ["Ga", "2b", 0, 0.5, 0.7517]], "relaxed_in": "r²SCAN", "starting_structure": "a calculated one from the Alexandria database"}, "values": {"mean_charges_e": {"Ba": 1.24, "Mg": 1.46, "Au": -1.51, "Ga": -0.6}, "charges_of_unlike_sites_e": {"Ga1": -0.96, "Ga2": -0.23}, "mean_basin_volumes_Å3": {"Ba": 26.7, "Mg": 7.7, "Au": 33.2, "Ga": 25.4}}, "ground_state": {"method": "r²SCAN", "program": "our DFT code", "energy_above_hull_meV_per_atom": 30, "magnetic_order": "none"}, "run_times": {"this_property": ["Our DFT code, r²SCAN single point with Bader charges (5 atoms, 864 k-points): 43 s on 4 vCPUs (AMD EPYC)."]}}